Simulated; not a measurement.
{"formula": "C12H10Cl2N2O6", "space_group": "P-1", "property": "effective masses", "method": {"name": "r²SCAN+rVV10 without spin–orbit coupling or phonons, as the bare bands' conductivity masses, averaged over each edge's carriers at 300 K", "program": "The DFT code and BoltzTraP2 26.3.1"}, "notes": ["A carrier's mass is the harmonic mean over directions.", "The distance to the next band is the least at one k-point, among the states within 0.1 eV of the edge.", "Values are capped at 50 mₑ. A heavier mass is only rough, and the interpolation's noise can make it far too light.", "Coordinates of k are in the reciprocal axes of the conventional cell.", "The remaining notes are on the crystal's structure and ground state.", "In a crystal of molecules, the gap in r²SCAN+rVV10 was typically 35 to 45% narrower than by G₀W₀ in our tests."], "caution": "Some of these results are doubtful; see the notes after them.", "structure": {"cell": {"a": 6.545, "b": 6.97, "c": 6.902, "alpha": 101.74, "beta": 96.18, "gamma": 92.39}, "sites": [["C", "2i", 0.054, 0.3336, 0.0654], ["C", "2i", 0.1088, 0.8314, 0.5312], ["C", "2i", 0.137, 0.6633, 0.0414], ["C", "2i", 0.1959, 0.4954, 0.1089], ["C", "2i", 0.2097, 0.0355, 0.5974], ["C", "2i", 0.4026, 0.4786, 0.2162], ["H", "2i", 0.0958, 0.2016, 0.1148], ["H", "2i", 0.1541, 0.3294, 0.592], ["H", "2i", 0.2565, 0.06, 0.758], ["H", "2i", 0.3514, 0.0398, 0.5276], ["H", "2i", 0.4372, 0.6896, 0.6523], ["O", "2i", 0.2079, 0.6886, 0.5586], ["O", "2i", 0.4155, 0.3161, 0.287], ["O", "2i", 0.4534, 0.4004, 0.7662], ["N", "2i", 0.0848, 0.1911, 0.553], ["Cl", "2i", 0.2907, 0.8801, 0.0924]], "relaxed_in": "r²SCAN+rVV10", "starting_structure": "a measured one from the Crystallography Open Database"}, "values": {"electron_mass_mₑ": 2.6, "electron_masses_by_direction_mₑ": {"at 4° from the normal to the bc plane": 0.92, "along c": 13, "normal to the ac plane": "over 50"}, "electron_density_of_states_mass_mₑ": 6.5, "effective_density_of_conduction_states_at_300_K_per_cm3": 4.1e+20, "conduction_bottom_at": "zone-boundary point k = (0, 0, 0.5)", "distance_to_the_next_conduction_band_eV": 1.22, "hole_mass_mₑ": 4.1, "hole_masses_by_direction_mₑ": {"at 5° from [110]": 1.7, "at 12° from [1−1−1]": 9.9, "at 24° from c": 21}, "hole_density_of_states_mass_mₑ": 4.8, "effective_density_of_valence_states_at_300_K_per_cm3": 2.6e+20, "valence_top_at": "zone-boundary point k = (0, 0.5, −0.5)", "distance_to_the_next_valence_band_eV": 0.18}, "ground_state": {"method": "r²SCAN+rVV10", "program": "dft", "energy_above_hull_meV_per_atom": 216, "magnetic_order": "none"}, "notes_on_the_results": {"notes": ["The conduction band comes within 0.02 eV of its bottom at the zone-boundary point k = (0, 0.5, −0.5) too.", "Electrons, whose edge lies at the zone-boundary point k = (0, 0, 0.5): 0.92 mₑ at 4° from the normal to the bc plane, 12.8 along c and 210 normal to the ac plane, with a harmonic mean of 2.57. Their band comes within 0.02 eV of that edge at the zone-boundary point k = (0, 0.5, −0.5), where the gap counts as direct. Their density-of-states mass, with all bands and valleys, is 6.46 mₑ. At the edge's own wavevector, the next band lies 1.36 eV higher. Among the states within 0.1 eV of the edge, that vertical distance falls to about 1.22 eV."], "on_the_method": {"known_error": "We have no test on crystals of molecules or on bands as narrow as its holes', whose masses depend strongly on the functional, and whose real carriers often hop as small polarons."}}, "run_times": {"this_property": ["r²SCAN+rVV10 single point with band energies, 5 runs (32 atoms, 36 k-points): from 11 s (bands at 91 k-points) to 22 s (bands at 320 k-points) on 16 vCPUs (AMD EPYC), summing to 82 s.", "BoltzTraP2, band interpolation and Boltzmann transport (32 atoms, 4 bands, 616 irreducible k-points): 13 s on 4 vCPUs (AMD EPYC).", "Together these used 23 vCPU-minutes."]}}